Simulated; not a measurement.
{"formula": "KZn2TlSb2", "space_group": "P-3m1", "property": "relaxed structure and formation energy", "method": {"name": "r²SCAN+rVV10", "program": "our DFT code"}, "notes": ["A learned potential took the relaxation's first steps, and DFT finished it. No distortion of lower symmetry was looked for, except any that an order of spins or orbitals brings, so the crystal may be unstable against one.", "The values with spin–orbit coupling rest on a further run, with no atom moved. All the others leave it out. In our tests on six compounds, our DFT code and VASP differed by 0.01 eV per atom on average in the coupling's effect on the formation energy.", "The hull is built from a list of measured and predicted phases of these elements, in the same method. Most of those were relaxed by a learned potential and then loosely by DFT, which in a few left the potential's cell as it was.", "Without spin–orbit coupling, which lowers free atoms of Tl, Pb, Bi and Po, the cohesive energy is too high.", "The formation energy is relative to bcc K, hcp Zn, hcp Tl and rhombohedral Sb.", "Our list of phases has no other structure of this formula, so none was compared.", "Without spin–orbit coupling, a narrow gap in r²SCAN+rVV10 of a compound of Sb, Te, Hg or Tl can be too wide as well as too narrow.", "With spin–orbit coupling a gap in r²SCAN+rVV10 is usually too narrow, so it needn't be nearer the real one than the gap without."], "structure": {"cell": {"a": 4.497, "c": 10.15}, "sites": [["K", "1a", 0, 0, 0], ["Zn", "2d", "1/3", "2/3", 0.2638], ["Tl", "1b", 0, 0, 0.5], ["Sb", "2d", "1/3", "2/3", 0.7449]], "relaxed_in": "r²SCAN+rVV10", "before_relaxation": {"source": "a calculated one from the Alexandria database", "space_group": "P-3m1", "cell": {"a": 4.565, "c": 10.407}, "sites": [["K", "1a", 0, 0, 0], ["Zn", "2d", "1/3", "2/3", 0.264], ["Tl", "1b", 0, 0, 0.5], ["Sb", "2d", "1/3", "2/3", 0.7433]]}}, "values": {"formation_energy_eV_per_atom": -0.266, "energy_above_hull_meV_per_atom": 17, "cohesive_energy_eV_per_atom": 2.3, "band_gap_eV": 0.71, "gap_is_direct": false, "least_direct_gap_eV": 0.97, "density_g_per_cm3": 5.77, "volume_Å3_per_atom": 29.63, "magnetic_order": "none", "formation_energy_with_spin_orbit_eV_per_atom": -0.248, "band_gap_with_spin_orbit_eV": 0.55, "least_direct_gap_with_spin_orbit_eV": 0.84, "dimensions_of_bonding": 3, "is_polar": false, "nearest_neighbours_Å": {"Zn–Sb": 2.6, "Zn–Tl": 3.53, "K–Sb": 3.67}, "neighbours": {"K": "6 Sb at 3.67 Å, 6 Zn at 3.73 Å and 6 K at 4.50 Å", "Zn": "3 Sb at 2.60 Å, 3 Tl at 3.53 Å and 3 K at 3.73 Å", "Tl": "6 Zn at 3.53 Å and 6 Sb at 3.59 Å", "Sb": "3 Zn at 2.60 Å, 3 Tl at 3.59 Å and 3 K at 3.67 Å"}, "lowest_mixture_of_other_formulas": [{"formula": "KZnSb", "space_group": "P6_3/mmc", "share_of_atoms": 0.5, "formation_energy_eV_per_atom": -0.499, "structure_is_from": "the Materials Project"}, {"formula": "ZnTlSb", "space_group": "Pnma", "share_of_atoms": 0.5, "formation_energy_eV_per_atom": -0.067, "structure_is_by_analogy": true}], "energy_above_that_mixture_meV_per_atom": 17}, "notes_on_the_results": {"notes": ["No moments survive from a start with parallel spins.", "The band gap is indirect, from a point near k = (0.02, 0.02, 0.5) to L. The least direct gap lies at A. Here k is in the reciprocal axes of the conventional cell."], "on_the_method": {"known_error": "On compounds with a large volume per atom in our tests, it missed measured formation enthalpies by 0.06 eV per atom and volumes by 1.7% on average. Its competing phases and elements may have used any of our builds. Put on one zero, their energies agreed within 0.13 meV per atom in nine of ten, but about one magnetic run in fifty ended in another state."}}, "run_times": {"relaxation_and_ground_state": ["The learned potential PET-MAD, first guess at the structure, which DFT may not use (6 atoms): 11 s on 4 vCPUs (AMD EPYC).", "Our DFT code, r²SCAN+rVV10 single point, 2 runs (6 atoms): 4 s (72 k-points) and 7 s (75 k-points, spin-polarised) on 4 vCPUs.", "Our DFT code, r²SCAN+rVV10 relaxation (6 atoms, 75 k-points, 7 steps): 11 s on 4 vCPUs (Intel Xeon).", "Our DFT code, r²SCAN+rVV10 relaxation (6 atoms, 243 k-points, 6 steps): 8 s on 16 vCPUs (Intel Xeon).", "Our DFT code, r²SCAN+rVV10 single point with band energies, 4 runs (6 atoms, 144 k-points): from 6 s (bands at 12 k-points) to 10 s (bands at 113 k-points) on 4 vCPUs, summing to 29 s.", "Our DFT code, r²SCAN+rVV10+SOC single point with band energies (6 atoms, 72 k-points, bands at 9 k-points): 7 s on 4 vCPUs (AMD EPYC).", "Our DFT code, r²SCAN+rVV10+SOC single point with band energies (6 atoms, 72 k-points, with a search for the band edges over many further k-points): 3 s on 16 vCPUs (AMD EPYC).", "Together these used 7.5 vCPU-minutes."]}}